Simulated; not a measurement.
{"series": "Monolayers with P on the site of an atom", "what_changes": "the host", "about": "These values are gathered from the members' own records, and the series may have further members that aren't given here. A pair of members is compared in the methods that have both. The methods disagree on it if two put it in opposite orders, each by more than any stated margin, and it's otherwise too close to tell if one is within that margin. Signs are counted likewise. A percentage is null where the mean size is within the margin. Agreement between methods doesn't show that they're right.", "quantities": [{"quantity": "the neutral defect's formation energy, with every element from its own phase, in eV", "methods_and_checks": ["Plane-wave DFT, of single defects or pairs in free-standing monolayers, in cells of 72 to 252 sites at Γ, with no spin–orbit coupling. Each charge's lowest shape and spin was searched for, and charged cells are corrected to a lone defect. HSE06, r²SCAN+rVV10 and rev-vdW-DF2 are relaxed on their own lattices. The screened hybrid, whose exact exchange follows the sheet's screening, is a single point on HSE06's structure. X_Y is X on a site of Y, v a vacancy, ad an adatom and i an interstitial. The levels missed their lab check, by about 15% of the gap against 12 that were measured on substrates, and ordered those no better than chance. HSE06's type of doping was right in 24 of 26 cases. No formation energy was checked against a measurement."], "members": [{"member": "P_As in arsenene", "HSE06": 0.13, "r²SCAN+rVV10": 0.11, "rev-vdW-DF2": 0.08}, {"member": "P_Sb in antimonene", "HSE06": 0.25, "r²SCAN+rVV10": 0.2, "rev-vdW-DF2": 0.17}], "agreement": {"margin": 0.1, "all methods": {"on_each_member's_sign": {"agree": 1, "disagree": 0, "too_close_to_tell": 1}, "on_each_pair's_order": {"agree": 0, "disagree": 0, "too_close_to_tell": 1}}, "r²SCAN+rVV10 against HSE06": {"on_each_member's_sign": {"agree": 2, "disagree": 0}, "on_each_pair's_order": {"agree": 0, "disagree": 0, "too_close_to_tell": 1}, "mean_difference": -0.035, "mean_absolute_difference_as_percent_of_the_mean_size": 18.4, "mean_absolute_difference_in_changes_between_members_as_percent_of_their_mean_size": 25.0}, "rev-vdW-DF2 against HSE06": {"on_each_member's_sign": {"agree": 1, "disagree": 0, "too_close_to_tell": 1}, "on_each_pair's_order": {"agree": 0, "disagree": 0, "too_close_to_tell": 1}, "mean_difference": -0.065, "mean_absolute_difference_as_percent_of_the_mean_size": 34.2, "mean_absolute_difference_in_changes_between_members_as_percent_of_their_mean_size": 25.0}}}]}